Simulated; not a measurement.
{"title": "On fluorinated β-Ga₂O₃(010), with 11.6 F per nm², one Ga atom takes 2 Me₂amd in exchange for the surface's halide", "sort": "ligand exchange", "process": "A model of a step in thermal atomic layer etching. Materials and reagents are varied systematically, so this pair needn't be a known or workable etch.", "surface": "fluorinated β-Ga₂O₃(010), with 11.6 F per nm². The reacting atom is one of the top Ga atoms, chosen for its bonds to F. It starts with 3 F and 2 O as neighbours, of which no F is terminal.", "notation": "Each energy is that of its equation's right side less the left, so it's negative where energy is released. What isn't in square brackets is a gas. Me₂amd is N,N'-dimethylacetamidinate.", "series": [{"series": "On fluorides and fluorinated surfaces, a metal atom takes 2 Me₂amd in exchange for the surface's halide", "what_changes": "the surface", "here": "fluorinated β-Ga₂O₃(010), with 11.6 F per nm²"}, {"series": "On fluorinated β-Ga₂O₃(010), with 11.6 F per nm², one Ga atom takes 2 of an anionic ligand in exchange for the surface's halide", "what_changes": "the ligand", "here": "Me₂amd"}, {"series": "On fluorinated β-Ga₂O₃(010), with 11.6 F per nm², one Ga atom takes one Me₂amd after another", "what_changes": "their number", "here": 2}], "method": {"slab": "The slab was cut from the bulk crystal, with 6 planes, of which the lowest 2 are held. Some of the top layer's O were each exchanged for two F, at places that were sought with the learned potential PET-MAD and ranked in r²SCAN+rVV10. Its back has the same ending, which is held too. For this record DFT relaxed all but the 48 held atoms of the slab's 136 (Ga₄₈O₅₆F₃₂), in a periodic cell of 11.59 by 12.21 Å at 104° (1.37 nm²) that is 30 Å high.", "dft": "Plane-wave PAW DFT in our DFT code, with a cutoff of 570 eV (around which the plane waves fade out), the Γ point alone, Gaussian smearing of 0.02 eV and a dipole correction. Each gas is one molecule in a box, at the same cutoff. Structures were converged on r²SCAN+rVV10's own forces, to 0.03 eV/Å unless a doubt says otherwise, by our optimiser, in which a learned potential only chooses the next point. Each energy is then a single point with a search for lower electronic states, magnetic ones included. The values in HSE06-D3(BJ), rev-vdW-DF2, RPBE and ωB97M-V are such single points on r²SCAN+rVV10's structures, and not those methods' own minima or saddles. RPBE has no dispersion term, so can put a state that dispersion binds, as it does a large adsorbed molecule, far too high.", "search": "Each changed surface was searched with the potential PET-MAD-S 1.6, learned from r²SCAN without spin, with D3(BJ) added, in 144 to 624 relaxations from random starts, short hot dynamics, ligands placed anew and hops of anions. Only forms in which every ligand is whole and bonded to the reacting atom, and no other metal atom has moved by over 1.6 Å, were counted. Those counts include a deeper search, from new starts and with more moves of anions, for the surface with 2 Me₂amd on its Ga atom and 2 F fewer and the surface without its Ga atom and 3 F. The vacancy was also searched without the limit on moves. More starts were then made from these states' forms and their relatives' (with other ligands, or more or fewer, on this slab or a like one), and most were first relaxed and ranked with a second learned potential. Such a start led DFT to the given form of [the surface with 2 Me₂amd on its Ga atom and 2 F fewer]. This record's counts and times leave out that ranking, and the starts that weren't kept. Molecules' shapes and spins were searched with the learned potential OrbMol-v2. DFT relaxed the lowest one or few of each, and its own lowest is given. A lower form may exist."}, "known_errors": ["This sort missed our check against the temperatures at which chlorosilanes and TiCl₄ begin to etch fluoride powders, which tests only an order. Over 17 cases, the energy of an atom's whole removal from one flat face in r²SCAN+rVV10 put 28 of 38 like pairs (74%) in the measured order, where the mark was 75% and chance gives 50%. Those cases rest on seven slabs, and no other ligand or sort of surface was tested.", "A search with twice the effort and another seed led DFT to a form of one of the changed surfaces over 0.1 eV lower in 11 of 46 repeated cases (by up to 1.33 eV). Those repeats were made without any deeper search. On halides, slabs with 1.5 to 2.1 times the atoms changed 12 cases' energies by 0.076 eV on average (2.1% of their mean size), and by at most 0.22. VASP, on the same structures and where it found the same total moments, changed 26 cases' energies by 0.035 eV on average (1.3% of their mean size), and by at most 0.18. A finer k-mesh changed 24 cases' energies by 0.007 eV on average (0.2% of their mean size), and by at most 0.08.", "With two or more ligands on the atom, one search alone can miss a far lower form. ", "Molecules and crystals passed our check of the changes between like cases, against measured or tabulated enthalpies, which include the vibrations that these energies lack. r²SCAN+rVV10's mean errors, with their shares of the enthalpies' mean size, were 0.17 eV (5%) for 19 sublimations of halides, 0.10 eV (9%) for 13 gaseous dimers and adducts, 0.31 eV (33%) for 9 gas reactions that each exchange two to four F for Cl (half of it from InF₃ alone) and 0.33 eV (35%) for 4 reactions that form gaseous acetylacetonates. In the first two groups its values mostly lie above the enthalpies. On r²SCAN+rVV10's structures the four shares were 4, 8, 50 and 52% in HSE06-D3(BJ); 11, 10, 39 and 46% in rev-vdW-DF2; 43, 42, 41 and 53% in RPBE; 4, 5, 35 and 24% in ωB97M-V.", "Energies are electronic ones, extrapolated to no smearing, with no zero-point, thermal or entropy terms and no spin–orbit coupling. They hold for this slab and coverage, and the slab's size wasn't varied for this case.", "These are differences between minima. No barrier was calculated, nor any decomposition of the ligands, and each gas is the one written molecule, though some would condense or form larger ones."], "values": [{"quantity": "energy to take up the last ligand from its acid", "definition": "[the surface with 1 Me₂amd on its Ga atom and 1 F fewer] + H(Me₂amd) → [the surface with 2 Me₂amd on its Ga atom and 2 F fewer] + HF", "eV": {"r²SCAN+rVV10": 0.0, "HSE06-D3(BJ)": -0.07, "rev-vdW-DF2": -0.02, "RPBE": 1.22, "ωB97M-V": -0.14}, "agreement": "The 4 methods with dispersion span 0.14 eV."}, {"quantity": "energy for the atom to leave with its ligands", "definition": "[the surface with 2 Me₂amd on its Ga atom and 2 F fewer] → [the surface without its Ga atom and 3 F] + GaF(Me₂amd)₂", "eV": {"r²SCAN+rVV10": 5.88, "HSE06-D3(BJ)": 5.32, "rev-vdW-DF2": 4.86, "RPBE": 1.33, "ωB97M-V": 6.03}, "agreement": "The 4 methods with dispersion agree on the sign, and span 1.17 eV, or 20% of r²SCAN+rVV10's value. RPBE, without dispersion, has the same sign as r²SCAN+rVV10."}, {"quantity": "energy for the atom to leave as its plain halide", "definition": "[the starting surface] → [the surface without its Ga atom and 3 F] + GaF₃", "eV": {"r²SCAN+rVV10": 4.97, "HSE06-D3(BJ)": 4.35, "rev-vdW-DF2": 3.98, "RPBE": 2.21, "ωB97M-V": 4.9}, "agreement": "The 4 methods with dispersion agree on the sign, and span 0.99 eV, or 20% of r²SCAN+rVV10's value. RPBE, without dispersion, has the same sign as r²SCAN+rVV10."}, {"quantity": "energy of the whole removal from this site", "definition": "[the starting surface] + 2 H(Me₂amd) → [the surface without its Ga atom and 3 F] + GaF(Me₂amd)₂ + 2 HF", "eV": {"r²SCAN+rVV10": 4.49, "HSE06-D3(BJ)": 3.81, "rev-vdW-DF2": 3.58, "RPBE": 2.18, "ωB97M-V": 4.46}, "agreement": "The 4 methods with dispersion agree on the sign, and span 0.91 eV, or 20% of r²SCAN+rVV10's value. RPBE, without dispersion, has the same sign as r²SCAN+rVV10."}, {"quantity": "energy of the vacancy's healing", "definition": "[the surface without its Ga atom and 3 F] → [the surface without its Ga atom and 3 F, with its other metal atoms free to change sites]", "eV": {"r²SCAN+rVV10": -1.22, "HSE06-D3(BJ)": -1.05, "rev-vdW-DF2": -0.94, "RPBE": -0.64, "ωB97M-V": -1.12}, "agreement": "The 4 methods with dispersion agree on the sign, and span 0.28 eV, or 23% of r²SCAN+rVV10's value. RPBE, without dispersion, has the same sign as r²SCAN+rVV10."}], "notes": ["In the search for the surface with 2 Me₂amd on its Ga atom and 2 F fewer, the learned potential met a form 0.39 eV below the given one, in which a ligand was no longer bonded to the reacting atom, and which DFT didn't calculate. That form was passed over, so the state may be metastable.", "The energies of leaving and removal are to the vacancy at the atom's own site. Adding the energy of healing gives them once its neighbours have moved."], "states": {"about": "All of these are r²SCAN+rVV10's, unless a key names another method. An atom's number is its place in the cell, and a bonded neighbour is any atom within about 1.3 times the sum of the covalent radii. A slab's gap and edges are those of the whole thin slab at its k-points, surface states and underside included, so they aren't the material's own. Where a molecule has no bound empty level, its LUMO is a state of its box. The dipole is the whole cell's, and is positive where its positive end is on top. Numbers differ from state to state. Positions are those of the reacting atom, its ligands and their bonded neighbours, or of the atoms around a vacancy, with the vacuum along +z.", "each": [{"state": "the starting surface", "formula": "Ga₄₈O₅₆F₃₂", "bonded_neighbours_Å": {"Ga125": "O102 1.85, O116 1.87, F109 1.93, F131 1.94, F129 1.98"}, "bonds_that_tie_it_to_the_surface_Å": {"Ga125": [1.85, 1.87, 1.93, 1.94, 1.98]}, "bader_charges_e": {"Ga125": 2.11}, "gap_eV": {"r²SCAN+rVV10": 3.34, "HSE06-D3(BJ)": 4.58}, "band_edges_from_the_vacuum_eV": {"r²SCAN+rVV10": {"highest_filled": -8.92, "lowest_empty": -5.59}, "HSE06-D3(BJ)": {"highest_filled": -9.83, "lowest_empty": -5.24}}, "dipole_e_Å": 0.0, "positions_Å": "O102 4.33 -0.01 13.62; F109 5.69 2.14 14.81; O116 2.88 2.11 14.84; Ga125 4.26 0.91 15.23; F129 5.79 0.00 16.08; F131 2.89 0.00 16.27"}, {"state": "the surface with 1 Me₂amd on its Ga atom and 1 F fewer", "formula": "Ga₄₈C₄H₉N₂O₅₆F₃₁", "other_starts_relaxed_by_dft_lie_higher_by_eV": [0.14, 0.15, 0.15], "bonded_neighbours_Å": {"Ga125": "O116 1.88, O102 1.94, N140 1.96, F109 2.01, F131 2.05, F129 2.22"}, "bonds_that_tie_it_to_the_surface_Å": {"Ga125": [1.88, 1.94, 2.01, 2.05, 2.22]}, "ligands'_bonds_to_metal_atoms_Å": ["Me₂amd: N136–Ga118 1.90, N140–Ga125 1.96"], "rise_from_its_starting_place_Å": 0.2, "bader_charges_e": {"Ga125": 2.05, "N136": -1.3, "N140": -1.28, "sum over the ligands": -0.36}, "gap_eV": {"r²SCAN+rVV10": 2.03, "HSE06-D3(BJ)": 2.99}, "dipole_e_Å": 1.01}, {"state": "the surface with 2 Me₂amd on its Ga atom and 2 F fewer", "formula": "Ga₄₈C₈H₁₈N₄O₅₆F₃₀", "other_starts_relaxed_by_dft_lie_higher_by_eV": [0.3, 0.33, 0.47, 0.5, 0.5, 0.59, 0.61], "bonded_neighbours_Å": {"Ga125": "O116 1.90, O102 2.01, F109 2.05, F129 2.09, N139 2.08, N154 2.10"}, "bonds_that_tie_it_to_the_surface_Å": {"Ga125": [1.9, 2.01, 2.05, 2.09]}, "ligands'_bonds_to_metal_atoms_Å": ["Me₂amd: N135–Ga127 2.06, N139–Ga125 2.08, N139–Ga127 2.08", "Me₂amd: N150–Ga118 1.89, N154–Ga125 2.10"], "rise_from_its_starting_place_Å": 0.3, "bader_charges_e": {"Ga125": 2.0, "N135": -1.33, "N139": -1.2, "N150": -1.31, "N154": -1.28, "sum over the ligands": -0.79}, "gap_eV": {"r²SCAN+rVV10": 2.1, "HSE06-D3(BJ)": 3.05}, "band_edges_from_the_vacuum_eV": {"r²SCAN+rVV10": {"highest_filled": -5.44, "lowest_empty": -3.34}, "HSE06-D3(BJ)": {"highest_filled": -6.04, "lowest_empty": -2.99}}, "dipole_e_Å": 1.63, "positions_Å": "O102 4.34 0.09 13.77; F109 5.78 2.14 14.74; O116 2.82 2.09 14.81; Ga118 3.03 3.94 14.86; Ga125 4.24 1.05 15.53; Ga127 1.47 -0.94 15.35; F129 5.86 -0.16 16.08; N135 1.68 -1.79 17.21; C136 1.16 -2.90 17.97; C137 2.74 -1.11 17.44; C138 3.84 -1.39 18.39; N139 2.76 0.07 16.62; C140 2.11 1.11 17.49; H141 0.93 -3.73 17.30; H142 0.23 -2.58 18.44; H143 1.86 -3.26 18.72; H144 4.72 -1.63 17.79; H145 4.08 -0.51 18.98; H146 3.62 -2.23 19.04; H147 1.14 0.75 17.82; H148 1.98 2.02 16.91; H149 2.74 1.33 18.35; N150 3.36 4.19 16.70; C151 2.68 5.32 17.37; C152 4.37 3.58 17.35; C153 5.08 4.40 18.40; N154 4.77 2.34 17.09; C155 5.90 1.85 17.89; H156 1.69 5.44 16.94; H157 2.56 5.09 18.43; H158 3.21 6.26 17.25; H159 4.80 4.11 19.41; H160 6.16 4.26 18.30; H161 4.86 5.45 18.26; H162 5.89 2.25 18.90; H163 5.83 0.77 17.96; H164 6.86 2.08 17.42"}, {"state": "H(Me₂amd)", "formula": "C₄H₁₀N₂", "other_starts_relaxed_by_dft_lie_higher_by_eV": [0.05], "bonded_neighbours_Å": {"H1": "N2 1.00"}, "bader_charges_e": {"H1": 0.39, "N6": -1.24}}, {"state": "HF", "formula": "HF", "bonded_neighbours_Å": {"H1": "F2 0.92"}, "bader_charges_e": {"H1": 0.72, "F2": -0.72}}, {"state": "the surface without its Ga atom and 3 F", "formula": "Ga₄₇O₅₆F₂₉", "other_starts_relaxed_by_dft_lie_higher_by_eV": [0.31], "bonded_neighbours_Å": {"Ga125": "F129 1.74, O103 1.90, O102 1.94, O115 1.96, O113 2.07", "O115": "Ga117 1.78, Ga99 1.89, Ga125 1.96", "O102": "Ga81 1.84, Ga98 1.87, Ga125 1.94", "Ga117": "F131 1.72, F110 1.94, O115 1.78, O90 1.88", "F129": "Ga125 1.74", "F127": "Ga124 1.72", "Ga97": "O112 1.91, O101 1.92, O85 1.93, O105 2.07, O73 2.13, F110 1.94", "Ga124": "F127 1.72, F109 1.87, O114 1.83, O101 1.87"}, "gap_eV": {"r²SCAN+rVV10": 3.19, "HSE06-D3(BJ)": 4.46}, "dipole_e_Å": -0.48, "positions_Å": "Ga97 4.27 13.74 13.60; O102 1.35 11.76 13.66; O115 -0.17 13.72 14.86; Ga117 1.11 14.94 15.05; Ga124 4.48 10.82 15.21; Ga125 -0.06 11.77 14.98; F127 4.19 11.77 16.62; F129 -0.16 11.69 16.72"}, {"state": "GaF(Me₂amd)₂", "formula": "GaC₈H₁₈N₄F", "bonded_neighbours_Å": {"Ga1": "F2 1.77, N18 1.96, N7 1.96, N22 2.09, N3 2.09, C20 2.45, C5 2.45"}, "bader_charges_e": {"Ga1": 1.9, "F2": -0.77, "N3": -1.32, "N7": -1.33, "N18": -1.33, "N22": -1.32}, "homo_lumo_gap_eV": {"r²SCAN+rVV10": 4.4, "HSE06-D3(BJ)": 4.86}, "positions_Å": "Ga1 9.34 10.39 9.50; F2 9.04 11.67 8.31; N3 8.62 11.27 11.25; C4 7.52 11.95 11.88; C5 9.84 11.25 11.74; C6 10.27 11.78 13.07; N7 10.70 10.69 10.88; C8 12.08 10.43 11.17; H9 7.20 11.46 12.81; H10 7.73 13.00 12.10; H11 6.67 11.93 11.20; H12 10.99 12.59 12.94; H13 10.76 11.00 13.64; H14 9.42 12.16 13.64; H15 12.53 9.91 10.33; H16 12.66 11.35 11.34; H17 12.22 9.79 12.06; N18 8.29 8.73 9.37; C19 7.11 8.10 9.90; C20 9.15 8.14 8.54; C21 8.93 6.77 7.99; N22 10.19 8.91 8.30; C23 11.22 8.60 7.34; H24 6.38 7.85 9.12; H25 7.34 7.18 10.45; H26 6.63 8.79 10.59; H27 8.77 6.06 8.80; H28 9.76 6.44 7.38; H29 8.02 6.76 7.38; H30 11.87 9.46 7.23; H31 11.84 7.75 7.64; H32 10.81 8.38 6.34"}, {"state": "GaF₃", "formula": "GaF₃", "bonded_neighbours_Å": {"Ga1": "F4 1.72, F2 1.72, F3 1.72"}, "bader_charges_e": {"Ga1": 2.07, "F4": -0.69}}, {"state": "the surface without its Ga atom and 3 F, with its other metal atoms free to change sites", "formula": "Ga₄₇O₅₆F₂₉", "other_starts_relaxed_by_dft_lie_higher_by_eV": [0.27, 0.5], "bonded_neighbours_Å": {"Ga124": "O112 1.88, O114 1.89, O102 1.91, O103 1.95, F127 1.94", "O114": "Ga116 1.81, Ga124 1.89, Ga99 1.94", "O102": "Ga81 1.82, Ga98 1.89, Ga124 1.91", "Ga116": "F130 1.72, F126 1.92, O114 1.81, O90 1.85", "F127": "Ga125 1.87, Ga124 1.94", "Ga97": "O85 1.89, O111 1.89, O101 1.93, O105 2.02, O73 2.20, F126 1.94", "Ga98": "O86 1.87, O112 1.88, O102 1.89, O107 1.96, O74 1.98", "Ga125": "F128 1.86, F127 1.87, F110 1.90, F109 1.90, O103 2.02, O104 2.03"}, "gap_eV": {"r²SCAN+rVV10": 3.37, "HSE06-D3(BJ)": 4.61}, "dipole_e_Å": -0.31}]}, "run_times": ["r²SCAN+rVV10 relaxation in our DFT code, with the learned potential PET-MAD choosing the steps, 19 runs (132 to 164 atoms): 33 to 295 s each on 16 vCPUs (AMD EPYC, AMD EPYC 9755, Intel Xeon).", "r²SCAN+rVV10 single point in our DFT code, with a search for lower electronic states, 19 runs (132 to 164 atoms): 56 to 500 s each on 16 vCPUs (AMD EPYC, AMD EPYC 9755, Intel Xeon).", "search for low forms with the learned potential PET-MAD and D3(BJ), 5 runs (132 to 164 atoms): 1,832 to 4,684 s each on 16 vCPUs (AMD EPYC, Intel Xeon).", "search for low forms with the learned potential PET-MAD and D3(BJ), 3 runs (132 to 136 atoms): 1,759 to 1,982 s each on 32 vCPUs (AMD EPYC, Intel Xeon).", "rev-vdW-DF2 single point in our DFT code, with a search for lower electronic states, 5 runs (132 to 164 atoms): 44 to 161 s each on 16 vCPUs (AMD EPYC, AMD EPYC 9755, Intel Xeon).", "RPBE single point in our DFT code, with a search for lower electronic states, 5 runs (132 to 164 atoms): 32 to 128 s each on 16 vCPUs (AMD EPYC, AMD EPYC 9755).", "HSE06-D3(BJ) single point in our DFT code, with a search for lower electronic states, 3 runs (132 to 136 atoms): 14 to 20 s each on one H200.", "ωB97M-V single point in our DFT code, with a search for lower electronic states, 3 runs (132 to 136 atoms): 28 to 46 s each on one H200.", "HSE06-D3(BJ) single point in our DFT code, with a search for lower electronic states (150 atoms): 528 s on 16 vCPUs (Intel Xeon).", "ωB97M-V single point in our DFT code, with a search for lower electronic states (150 atoms): 3,154 s on 16 vCPUs (AMD EPYC 9755).", "HSE06-D3(BJ) single point in our DFT code, with a search for lower electronic states (164 atoms): 29 s on one H100.", "ωB97M-V single point in our DFT code, with a search for lower electronic states (164 atoms): 55 s on one H100.", "search for a molecule's low forms with the learned potential OrbMol-v2, 4 runs (2 to 32 atoms): 16 to 172 s each on 8 vCPUs (AMD EPYC).", "r²SCAN+rVV10 relaxation of a molecule in our DFT code, with the learned potential OrbMol-v2 choosing the steps, 5 runs (2 to 32 atoms): 12 to 82 s each on 16 vCPUs (AMD EPYC).", "r²SCAN+rVV10 single point of a molecule in our DFT code, with a search for lower electronic states, 4 runs (2 to 16 atoms): 29 to 47 s each on 8 vCPUs (AMD EPYC).", "rev-vdW-DF2 single point of a molecule in our DFT code, with a search for lower electronic states, 3 runs (2 to 16 atoms): 18 to 47 s each on 8 vCPUs (AMD EPYC).", "RPBE single point of a molecule in our DFT code, with a search for lower electronic states, 3 runs (2 to 16 atoms): 9 to 29 s each on 8 vCPUs (AMD EPYC).", "HSE06-D3(BJ) single point of a molecule in our DFT code, with a search for lower electronic states, 2 runs (16 to 32 atoms): 27 to 167 s each on 16 vCPUs (AMD EPYC, AMD EPYC 9755).", "ωB97M-V single point of a molecule in our DFT code, with a search for lower electronic states, 2 runs (16 to 32 atoms): 129 to 785 s each on 16 vCPUs (AMD EPYC, Intel Xeon).", "HSE06-D3(BJ) single point of a molecule in our DFT code, with a search for lower electronic states, 2 runs (2 to 4 atoms): 19 to 23 s each on 8 vCPUs (AMD EPYC).", "ωB97M-V single point of a molecule in our DFT code, with a search for lower electronic states, 2 runs (2 to 4 atoms): 61 to 66 s each on 8 vCPUs (AMD EPYC).", "r²SCAN+rVV10 single point of a molecule in our DFT code, with a search for lower electronic states (32 atoms): 63 s on 16 vCPUs (AMD EPYC).", "rev-vdW-DF2 single point of a molecule in our DFT code, with a search for lower electronic states (32 atoms): 87 s on 16 vCPUs (AMD EPYC 9755).", "RPBE single point of a molecule in our DFT code, with a search for lower electronic states (32 atoms): 81 s on 16 vCPUs (Intel Xeon)."]}